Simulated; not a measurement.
{"formula": "Cr2C", "space_group": "R-3m", "property": "orbital make-up of the electronic states", "method": {"name": "r²SCAN, with Löwdin's projections of the states", "program": "our DFT code", "known_error": "In our tests on 61 crystals, our DFT code and VASP agreed within 0.05 eV on a centre and 1 point on a share nine times in ten, but another choice of orbitals often changes a share by 10 to 60% of itself, and typically moves a centre by 0.1 eV, or by 0.3 for an early metal's d and 0.7 for a metal's p."}, "notes": ["Our DFT code projects the states on free atoms' orbitals, made orthogonal by Löwdin's method, and our own script averages over energy, so counts and shares are approximate.", "A shell's centre is the mean energy of the middle 80% of its filled states, over all its element's atoms, and its marks are the means around their 10% and 90% points. Its count includes its share of the bonds, so a formally empty shell has one too.", "Energies are from the valence-band top, and states are counted down to −17 eV. A shell may have gaps between its marks, so its centre is a mean and needn't be a level. Weight in a distant band can pull a mark far out, and the centre too.", "The shares of the highest filled and the lowest empty state are means over any states that are degenerate with them. Those within 0.3 eV can differ, since a flatter band nearby can outweigh that state.", "The rest of the states lies in shells that aren't named, such as most elements' outer s, or in no orbital, as between the atoms. Most metals' empty p shells aren't projected on, so their neighbours' counts and shares take in part of that weight.", "The remaining notes are on the crystal's structure and ground state.", "r²SCAN puts the magnetic metals Cr, Fe and Co too low in energy beside many of their compounds, so one that has been made can seem unstable, most of all where that element is among its competing phases.", "r²SCAN can choose the wrong magnetic order, or give one to a crystal that really has none."], "caution": "The crystal's structure or ground state is in some doubt; see the notes after the results.", "values": {"filled_shells": {"Cr 3d": {"electrons_per_atom": 4.9, "centre_eV": -2.49, "lower_mark_eV": -5.9, "upper_mark_eV": -0.6}, "C 2p": {"electrons_per_atom": 3.4, "centre_eV": -4.57, "lower_mark_eV": -6.2, "upper_mark_eV": -1.8}}, "shares_within_0.3_eV_of_the_valence_band_top_percent": {"Cr 3d": 78, "C 2p": 14, "the rest": 7}, "shares_within_0.3_eV_of_the_conduction_band_bottom_percent": {"Cr 3d": 94, "C 2p": 5, "the rest": 1}, "shares_of_the_highest_filled_state_percent": {"Cr 3d": 72, "C 2p": 6, "the rest": 22}, "shares_of_the_lowest_empty_state_percent": {"Cr 3d": 96, "C 2p": 4}}, "structure": {"cell": {"a": 2.954, "c": 13.031}, "sites": [["Cr", "6c", 0, 0, 0.2519], ["C", "3a", 0, 0, 0]], "relaxed_in": "r²SCAN", "starting_structure": "a calculated one from the Alexandria database"}, "ground_state": {"method": "r²SCAN", "program": "our DFT code", "energy_above_hull_meV_per_atom": 71, "magnetic_order": "antiferromagnetic"}, "notes_on_the_results": {"notes": ["The remaining notes are on the crystal's structure and ground state.", "Another structure of this formula, one built by analogy with a form of V₂C, in space group Pbcn, lies 65 meV per atom below the crystal.", "Calculated moments can open a gap as narrow as this crystal's in one that is really a metal, as r²SCAN's do in TaSe₂, though a real gap may also be wider."]}, "run_times": {"this_property": ["Our DFT code, r²SCAN single point with density of states (3 atoms, 12×12×12 k-mesh, 22×22×22 k-mesh for the density of states, spin-polarised): 34 s on 16 vCPUs (Intel Xeon)."]}}